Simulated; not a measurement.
{"series": "A free film of anatase (I4₁/amd) TiO2 with (112) faces, 6 layers of cations thick, bare", "what_changes": "the strain", "about": "These values are gathered from the members' own records, and the series may have further members that aren't given here. A pair of members is compared in the methods that have both. The methods disagree on it if two put it in opposite orders, each by more than any stated margin, and it's otherwise too close to tell if one is within that margin. Signs are counted likewise. A percentage is null where the mean size is within the margin. Agreement between methods doesn't show that they're right.", "quantities": [{"quantity": "the mean surface energy of its two faces, in J/m²", "methods_and_checks": ["Single points, in VASP unless another code is named, on r²SCAN+rVV10 structures that the learned potential PET-MAD searched, at 0 K with static nuclei. One-shot HSE06 is HSE06's energy and levels on r²SCAN+rVV10's orbitals, without self-consistency. r²SCAN+rVV10's bare surface energies, as means over Wulff shapes, against 17 measured on oxides, nearly all by calorimetry on powders: 28% off on average (our mark is 25%), and 7 are too large in size; the changes between them are 79% off (mark 50%), and 37 of 49 go the right way. This missed our marks. The measurements disagree too: monoclinic ZrO2 has 3.45 J/m² by its heat of solution (Radha et al., 2009), and 1.93 by that of adsorbing water (Drazin and Castro, 2015). r²SCAN+rVV10's shifts of the outer atoms, against 18 from diffraction on TiO2, Al2O3, MgO and ZnO: 64% off on average (our mark is 40%), and 12 are too large in size; 16 of 18 have the right sign. This missed our marks. A search with twice the effort, from another seed, found a lower form, by over 0.02 J/m², in 0 of 40 bare films that keep their phase. The largest gain was 0.00 J/m², or 0% of their mean surface energy. The records give the forms so found, but a film with no such start may have missed as much."], "members": [{"member": "at -2% biaxial strain", "r²SCAN+rVV10": 1.256, "r²SCAN": 1.061, "PBEsol": 0.944, "LDA": 1.163, "one-shot HSE06": 0.931, "HSE06": 0.944}, {"member": "at its crystal's own lattice", "r²SCAN+rVV10": 1.18, "r²SCAN": 0.989, "PBEsol": 0.878, "LDA": 1.089, "one-shot HSE06": 0.859, "HSE06": 0.872}, {"member": "at +2% biaxial strain", "r²SCAN+rVV10": 1.107, "r²SCAN": 0.92, "PBEsol": 0.815, "LDA": 1.023, "one-shot HSE06": 0.788, "HSE06": 0.802}, {"member": "with its lattice free", "r²SCAN+rVV10": 1.171, "r²SCAN": 0.977, "PBEsol": 0.867, "LDA": 1.091, "one-shot HSE06": 0.853, "HSE06": 0.866}], "agreement": {"margin": 0.02, "all methods": {"on_each_member's_sign": {"agree": 4, "disagree": 0}, "on_each_pair's_order": {"agree": 5, "disagree": 0, "too_close_to_tell": 1}}, "r²SCAN against r²SCAN+rVV10": {"on_each_member's_sign": {"agree": 4, "disagree": 0}, "on_each_pair's_order": {"agree": 5, "disagree": 0, "too_close_to_tell": 1}, "mean_difference": -0.192, "mean_absolute_difference_as_percent_of_the_mean_size": 16.3, "mean_absolute_difference_in_changes_between_members_as_percent_of_their_mean_size": 5.9}, "PBEsol against r²SCAN+rVV10": {"on_each_member's_sign": {"agree": 4, "disagree": 0}, "on_each_pair's_order": {"agree": 5, "disagree": 0, "too_close_to_tell": 1}, "mean_difference": -0.302, "mean_absolute_difference_as_percent_of_the_mean_size": 25.7, "mean_absolute_difference_in_changes_between_members_as_percent_of_their_mean_size": 13.6}, "LDA against r²SCAN+rVV10": {"on_each_member's_sign": {"agree": 4, "disagree": 0}, "on_each_pair's_order": {"agree": 5, "disagree": 0, "too_close_to_tell": 1}, "mean_difference": -0.087, "mean_absolute_difference_as_percent_of_the_mean_size": 7.4, "mean_absolute_difference_in_changes_between_members_as_percent_of_their_mean_size": 10.1}, "one-shot HSE06 against r²SCAN+rVV10": {"on_each_member's_sign": {"agree": 4, "disagree": 0}, "on_each_pair's_order": {"agree": 5, "disagree": 0, "too_close_to_tell": 1}, "mean_difference": -0.321, "mean_absolute_difference_as_percent_of_the_mean_size": 27.2, "mean_absolute_difference_in_changes_between_members_as_percent_of_their_mean_size": 5.0}, "HSE06 against r²SCAN+rVV10": {"on_each_member's_sign": {"agree": 4, "disagree": 0}, "on_each_pair's_order": {"agree": 5, "disagree": 0, "too_close_to_tell": 1}, "mean_difference": -0.307, "mean_absolute_difference_as_percent_of_the_mean_size": 26.1, "mean_absolute_difference_in_changes_between_members_as_percent_of_their_mean_size": 5.3}}}, {"quantity": "the film's energy over the compound's usual crystal, in meV per cation", "methods_and_checks": ["Single points, in VASP unless another code is named, on r²SCAN+rVV10 structures that the learned potential PET-MAD searched, at 0 K with static nuclei. One-shot HSE06 is HSE06's energy and levels on r²SCAN+rVV10's orbitals, without self-consistency. r²SCAN+rVV10's bare surface energies, as means over Wulff shapes, against 17 measured on oxides, nearly all by calorimetry on powders: 28% off on average (our mark is 25%), and 7 are too large in size; the changes between them are 79% off (mark 50%), and 37 of 49 go the right way. This missed our marks. The measurements disagree too: monoclinic ZrO2 has 3.45 J/m² by its heat of solution (Radha et al., 2009), and 1.93 by that of adsorbing water (Drazin and Castro, 2015). r²SCAN+rVV10's shifts of the outer atoms, against 18 from diffraction on TiO2, Al2O3, MgO and ZnO: 64% off on average (our mark is 40%), and 12 are too large in size; 16 of 18 have the right sign. This missed our marks. A search with twice the effort, from another seed, found a lower form, by over 0.02 J/m², in 0 of 40 bare films that keep their phase. The largest gain was 0.00 J/m², or 0% of their mean surface energy. The records give the forms so found, but a film with no such start may have missed as much."], "members": [{"member": "at -2% biaxial strain", "r²SCAN+rVV10": 381.8, "r²SCAN": 291.5, "PBEsol": 230.7, "LDA": 305.8, "one-shot HSE06": 199.4, "HSE06": 202.5}, {"member": "at its crystal's own lattice", "r²SCAN+rVV10": 353.7, "r²SCAN": 257.5, "PBEsol": 202.7, "LDA": 294.4, "one-shot HSE06": 169.9, "HSE06": 172.8}, {"member": "at +2% biaxial strain", "r²SCAN+rVV10": 365.5, "r²SCAN": 263.8, "PBEsol": 213.2, "LDA": 322.6, "one-shot HSE06": 182.4, "HSE06": 184.8}, {"member": "with its lattice free", "r²SCAN+rVV10": 351.0, "r²SCAN": 253.7, "PBEsol": 199.6, "LDA": 294.9, "one-shot HSE06": 168.1, "HSE06": 171.0}], "agreement": {"margin": 3.0, "all methods": {"on_each_member's_sign": {"agree": 4, "disagree": 0}, "on_each_pair's_order": {"agree": 4, "disagree": 1, "too_close_to_tell": 1}}, "r²SCAN against r²SCAN+rVV10": {"on_each_member's_sign": {"agree": 4, "disagree": 0}, "on_each_pair's_order": {"agree": 5, "disagree": 0, "too_close_to_tell": 1}, "mean_difference": -96.4, "mean_absolute_difference_as_percent_of_the_mean_size": 26.5, "mean_absolute_difference_in_changes_between_members_as_percent_of_their_mean_size": 33.9}, "PBEsol against r²SCAN+rVV10": {"on_each_member's_sign": {"agree": 4, "disagree": 0}, "on_each_pair's_order": {"agree": 5, "disagree": 0, "too_close_to_tell": 1}, "mean_difference": -151.0, "mean_absolute_difference_as_percent_of_the_mean_size": 41.7, "mean_absolute_difference_in_changes_between_members_as_percent_of_their_mean_size": 4.0}, "LDA against r²SCAN+rVV10": {"on_each_member's_sign": {"agree": 4, "disagree": 0}, "on_each_pair's_order": {"agree": 4, "disagree": 1, "too_close_to_tell": 1}, "mean_difference": -58.6, "mean_absolute_difference_as_percent_of_the_mean_size": 16.1, "mean_absolute_difference_in_changes_between_members_as_percent_of_their_mean_size": 98.4}, "one-shot HSE06 against r²SCAN+rVV10": {"on_each_member's_sign": {"agree": 4, "disagree": 0}, "on_each_pair's_order": {"agree": 5, "disagree": 0, "too_close_to_tell": 1}, "mean_difference": -183.0, "mean_absolute_difference_as_percent_of_the_mean_size": 50.4, "mean_absolute_difference_in_changes_between_members_as_percent_of_their_mean_size": 4.2}, "HSE06 against r²SCAN+rVV10": {"on_each_member's_sign": {"agree": 4, "disagree": 0}, "on_each_pair's_order": {"agree": 5, "disagree": 0, "too_close_to_tell": 1}, "mean_difference": -180.0, "mean_absolute_difference_as_percent_of_the_mean_size": 49.6, "mean_absolute_difference_in_changes_between_members_as_percent_of_their_mean_size": 5.3}}}, {"quantity": "the film's gap, in eV", "methods_and_checks": ["Single points, in VASP unless another code is named, on r²SCAN+rVV10 structures that the learned potential PET-MAD searched, at 0 K with static nuclei. One-shot HSE06 is HSE06's energy and levels on r²SCAN+rVV10's orbitals, without self-consistency. The crystals' ionisation energies in HSE06, one-shot or self-consistent, against 9 from photoemission on oxides and GaN: 7% off on average (our mark is 10%), and 3 are too large in size; the changes between them are 71% off (mark 50%), and 24 of 27 go the right way. This missed our marks. A search with twice the effort, from another seed, found a lower form, by over 0.02 J/m², in 0 of 40 bare films that keep their phase. The largest gain was 0.00 J/m², or 0% of their mean surface energy. The records give the forms so found, but a film with no such start may have missed as much. One-shot gaps are wider than self-consistent ones by 10% in TiO2, 32% in CeO2, and within 5% of them in our other compounds that had both."], "members": [{"member": "at -2% biaxial strain", "r²SCAN+rVV10": 2.7, "one-shot HSE06": 4.21, "HSE06": 3.84}, {"member": "at its crystal's own lattice", "r²SCAN+rVV10": 2.71, "one-shot HSE06": 4.22, "HSE06": 3.84}, {"member": "at +2% biaxial strain", "r²SCAN+rVV10": 2.7, "one-shot HSE06": 4.22, "HSE06": 3.83}, {"member": "with its lattice free", "r²SCAN+rVV10": 2.69, "one-shot HSE06": 4.21, "HSE06": 3.83}], "agreement": {"margin": 0.05, "all methods": {"on_each_member's_sign": {"agree": 4, "disagree": 0}, "on_each_pair's_order": {"agree": 0, "disagree": 0, "too_close_to_tell": 6}}, "one-shot HSE06 against r²SCAN+rVV10": {"on_each_member's_sign": {"agree": 4, "disagree": 0}, "on_each_pair's_order": {"agree": 0, "disagree": 0, "too_close_to_tell": 6}, "mean_difference": 1.51, "mean_absolute_difference_as_percent_of_the_mean_size": 56.1, "mean_absolute_difference_in_changes_between_members_as_percent_of_their_mean_size": null}, "HSE06 against r²SCAN+rVV10": {"on_each_member's_sign": {"agree": 4, "disagree": 0}, "on_each_pair's_order": {"agree": 0, "disagree": 0, "too_close_to_tell": 6}, "mean_difference": 1.13, "mean_absolute_difference_as_percent_of_the_mean_size": 42.0, "mean_absolute_difference_in_changes_between_members_as_percent_of_their_mean_size": null}}}, {"quantity": "the crystal's ionisation energy through the film's faces, as their mean, in eV", "methods_and_checks": ["Single points, in VASP unless another code is named, on r²SCAN+rVV10 structures that the learned potential PET-MAD searched, at 0 K with static nuclei. One-shot HSE06 is HSE06's energy and levels on r²SCAN+rVV10's orbitals, without self-consistency. The crystals' ionisation energies in HSE06, one-shot or self-consistent, against 9 from photoemission on oxides and GaN: 7% off on average (our mark is 10%), and 3 are too large in size; the changes between them are 71% off (mark 50%), and 24 of 27 go the right way. This missed our marks. A search with twice the effort, from another seed, found a lower form, by over 0.02 J/m², in 0 of 40 bare films that keep their phase. The largest gain was 0.00 J/m², or 0% of their mean surface energy. The records give the forms so found, but a film with no such start may have missed as much. One-shot gaps are wider than self-consistent ones by 10% in TiO2, 32% in CeO2, and within 5% of them in our other compounds that had both."], "members": [{"member": "at -2% biaxial strain", "r²SCAN+rVV10": 8.13, "one-shot HSE06": 8.83, "HSE06": 8.91}, {"member": "at its crystal's own lattice", "r²SCAN+rVV10": 8.17, "one-shot HSE06": 8.87, "HSE06": 8.95}, {"member": "at +2% biaxial strain", "r²SCAN+rVV10": 8.15, "one-shot HSE06": 8.84, "HSE06": 8.91}, {"member": "with its lattice free", "r²SCAN+rVV10": 8.2, "one-shot HSE06": 8.89, "HSE06": 8.97}], "agreement": {"margin": 0.05, "all methods": {"on_each_member's_sign": {"agree": 4, "disagree": 0}, "on_each_pair's_order": {"agree": 1, "disagree": 0, "too_close_to_tell": 5}}, "one-shot HSE06 against r²SCAN+rVV10": {"on_each_member's_sign": {"agree": 4, "disagree": 0}, "on_each_pair's_order": {"agree": 1, "disagree": 0, "too_close_to_tell": 5}, "mean_difference": 0.695, "mean_absolute_difference_as_percent_of_the_mean_size": 8.5, "mean_absolute_difference_in_changes_between_members_as_percent_of_their_mean_size": null}, "HSE06 against r²SCAN+rVV10": {"on_each_member's_sign": {"agree": 4, "disagree": 0}, "on_each_pair's_order": {"agree": 1, "disagree": 0, "too_close_to_tell": 5}, "mean_difference": 0.772, "mean_absolute_difference_as_percent_of_the_mean_size": 9.5, "mean_absolute_difference_in_changes_between_members_as_percent_of_their_mean_size": null}}}, {"quantity": "the mean surface stress, in N/m", "methods_and_checks": ["Single points, in VASP unless another code is named, on r²SCAN+rVV10 structures that the learned potential PET-MAD searched, at 0 K with static nuclei. One-shot HSE06 is HSE06's energy and levels on r²SCAN+rVV10's orbitals, without self-consistency. It hasn't been checked against measurements. A search with twice the effort, from another seed, found a lower form, by over 0.02 J/m², in 0 of 40 bare films that keep their phase. The largest gain was 0.00 J/m², or 0% of their mean surface energy. The records give the forms so found, but a film with no such start may have missed as much."], "members": [{"member": "at -2% biaxial strain", "r²SCAN+rVV10": -0.64}, {"member": "at its crystal's own lattice", "r²SCAN+rVV10": -0.75}, {"member": "at +2% biaxial strain", "r²SCAN+rVV10": -0.67}]}]}